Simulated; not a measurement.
{"subject": "Diffusion of Cl along the Σ11 (113)[1-10] symmetric tilt boundary of W (bcc)", "series": ["Solutes and the host's own atoms diffusing along the Σ11 (113)[1-10] symmetric tilt boundary of W (bcc), in which the moving element changes", "Diffusion of Cl along grain boundaries of W (bcc), in which the boundary changes", "Diffusion of Cl along the Σ11 (113)[1-10] symmetric tilt boundary of metals, in which the host changes"], "method": "Plane-wave PAW r²SCAN, at a cutoff of 360 eV, with no spin–orbit coupling, zero-point energy, tunnelling or entropy. The periodic cell has 168 sites and one defect, 10.0 Å from its images. Its size is fixed, as are the atoms at its second boundary, 13.7 Å away. The perfect crystal's cell has 128 sites, and meshes that are about as dense. A learned potential proposed the defect's forms and the hops between them, some of several atoms at once, within about 4.5 Å of the boundary. An optimiser of ours then relaxed on r²SCAN's forces the forms that might be lowest, and the forms and saddles of the lowest routes, aiming at 0.03 eV/Å, on 4 k-points and with a Gaussian smearing of 0.25 eV. Those runs had no spin. It passed by those of the host's hops that the potential, corrected by the case's DFT results, put about 0.3 eV or more under their route's top. Hops in which atoms pass from site to site in a ring round the cell were left out. Each relaxed hop was traced from end to end, in steps that move no atom by more than about 1 Å, so a short one may have no points but its ends and its top. No frequencies were calculated. Each energy is a single point on 21 k-points, with a search for lower electronic states, extrapolated from a smearing of 0.15 eV. There the program solves a few k-points and interpolates to the rest, and the search's trials take a coarser mesh. The other methods are such single points on r²SCAN's deciding structures, on 21 k-points, scaled to their own volume of W: PBEsol (390 eV, lengths × 0.9952) and RPBE (390 eV, lengths × 1.0091). Lengths, charges and moments are r²SCAN's. A route is a chain of hops that carries Cl on without end, at least partly along the named direction, and its migration barrier is its highest point over that defect's lowest form. A guest and its vacancy or extra atom travel together, within about half the cell's width, so routes on which they part are left out. Each activation energy counts from the lowest state in its own cell, so where the boundary binds the mover it can have a higher one than the crystal and still carry more. An activation energy adds the cost of forming that defect from the lowest state of Cl in the same cell, with the host's atoms taken from or given to the perfect crystal.", "known_errors": "In random cases without a gap, a second search, twice as hard and on another potential, changed the easiest direction's value by 0.03 eV on average (2% of the mean value), and by over 0.1 eV in 4 of 32, and the other direction's by 0.02 eV on average (1% of the mean value), and by over 0.1 eV in 3 of 32. In tests, mostly of metals' grain boundaries, a new search in a cell of about twice the area changed the easiest direction's value by 0.15 eV on average (8% of the mean value), and by over 0.1 eV in 7 of 12, and the other direction's by 0.13 eV on average (6% of the mean value), and by over 0.1 eV in 3 of 11. One ordered boundary or interface at 0 K isn't a real one, which is more disordered and has many routes.", "lab_check": "This sort missed its lab check, of activation energies in metals. Differences between guests in one metal were off by 0.41 eV, or 148% of their measured size. Differences between metals' self-diffusion were off by 0.50 eV, or 54% of their measured size. Most guests' measurements are of the triple product, which includes segregation, and were compared with the route's top over the guest in the perfect crystal. The median of three of our higher-energy boundaries stood for a polycrystal. Each was taken in its easiest direction, though a real polycrystal needs the harder ones too.", "clean_boundary": {"method": "r²SCAN", "crystal": "bcc", "sigma": 11, "disorientation_deg": 50.48, "energy_J_m2": 2.599, "excess_volume_A": 0.32, "work_of_separation_J_m2": 5.39, "roomiest_hole_radius_A": 2.25, "roomiest_hole_radius_in_the_bulk_A": 1.77, "repeat_in_coincidence_cells": 1, "found_by": "A search of 2,566 trials on interatomic potentials, ranked by the learned PET-MAD, varied the grains' slide, the boundary's number of atoms and its repeat, at the crystal's composition. r²SCAN relaxed the lowest candidates, and this is the lowest of those that ended soundly, or the simplest that ties with it."}, "doubts": ["Some of these results are doubtful; see the notes after them."], "in_the_perfect_crystal": [{"defect": "Cl on a site", "searched": {"PET-MAD": {"starts": 5, "forms": 1}, "r²SCAN": {"forms": 1}}, "forms": [{"form": "A", "Cl": {"neighbours_A": {"W": [2.47, 2.47, 2.47, 2.47, 2.69]}, "next_atom_beyond_those_A": 3.11, "Voronoi_volume_A3": 15.8, "from_the_nearest_W_site_A": 0.56, "Bader_charge_e": -0.8}, "over_the_lowest_form_eV": {"r²SCAN": 0.0}}], "lowest_form_over_the_lowest_state_of_Cl_here_eV": {"r²SCAN": 0.0, "PBEsol": 0.0, "RPBE": 0.0}}, {"defect": "Cl in place of W, with one W vacancy", "searched": {"PET-MAD": {"starts": 27, "forms": 11, "paths": 104}, "r²SCAN": {"forms": 2, "paths": 1}}, "forms": [{"form": "A", "Cl": {"neighbours_A": {"W": [2.64, 2.64, 2.64, 2.64, 2.64, 2.65]}, "next_atom_beyond_those_A": 3.46, "Voronoi_volume_A3": 19.5, "from_the_nearest_W_site_A": 1.37, "Bader_charge_e": -0.74}, "emptiest_W_site_before_it_was_emptied": {"neighbours_A": {"W": [2.74, 2.74, 2.74, 2.74, 2.74, 2.74, 2.74, 2.74, 3.17, 3.17, 3.17, 3.17, 3.17, 3.17]}, "next_atom_beyond_those_A": 4.48, "Voronoi_volume_A3": 15.9}, "nearest_atom_to_that_site_now_A": 1.37, "Cl_to_that_A": 1.37, "over_the_lowest_form_eV": {"r²SCAN": 0.0}}, {"form": "B", "Cl": {"neighbours_A": {"W": [2.43, 2.43, 2.48, 2.49, 2.62]}, "next_atom_beyond_those_A": 3.14, "Voronoi_volume_A3": 15.8, "from_the_nearest_W_site_A": 0.64, "Bader_charge_e": -0.81}, "emptiest_W_site_before_it_was_emptied": {"neighbours_A": {"W": [2.74, 2.74, 2.74, 2.74, 2.74, 2.74, 2.74, 2.74, 3.17, 3.17, 3.17, 3.17, 3.17, 3.17]}, "next_atom_beyond_those_A": 4.48, "Voronoi_volume_A3": 15.9}, "nearest_atom_to_that_site_now_A": 2.72, "Cl_to_that_A": 4.02, "over_the_lowest_form_eV": {"r²SCAN": 1.67}}], "lowest_form_over_the_lowest_state_of_Cl_here_eV": {"r²SCAN": 1.75, "PBEsol": 1.97, "RPBE": 1.64}, "main_hops": [{"hop": 1, "between_forms": ["A", "B"], "atoms_that_move_A": [["W", 2.74], ["Cl", 1.1]], "Cl_at_the_top": {"neighbours_A": {"W": [2.45, 2.48, 2.49, 2.52]}, "next_atom_beyond_those_A": 2.85, "Voronoi_volume_A3": 16.8, "Bader_charge_e": -0.78}, "top_over_its_two_ends_eV": {"r²SCAN": [2.94, 1.27]}, "top_over_the_lowest_form_eV": {"r²SCAN": 2.94}}], "lowest_route_in_any_direction": {"hops_in_a_repeat": 4, "repeat_A": 3.17, "highest_hop": 1, "migration_barrier_eV": {"r²SCAN": 2.94, "PBEsol": 2.6, "RPBE": 2.6}}}, {"defect": "Cl as an interstitial, or on a site beside an interstitial W atom", "searched": {"PET-MAD": {"starts": 34, "forms": 1, "paths": 37}, "r²SCAN": {"forms": 1, "paths": 1}}, "forms": [{"form": "A", "Cl": {"neighbours_A": {"W": [2.15, 2.15, 2.15, 2.16]}, "next_atom_beyond_those_A": 2.84, "Voronoi_volume_A3": 12.2, "from_the_nearest_W_site_A": 1.74, "Bader_charge_e": -1.09}, "over_the_lowest_form_eV": {"r²SCAN": 0.0}}], "lowest_form_over_the_lowest_state_of_Cl_here_eV": {"r²SCAN": 3.86, "PBEsol": 3.94, "RPBE": 3.78}, "main_hops": [{"hop": 1, "between_forms": ["A", "A"], "atoms_that_move_A": [["Cl", 1.12]], "Cl_at_the_top": {"neighbours_A": {"W": [2.13, 2.13, 2.15, 2.39, 2.41]}, "next_atom_beyond_those_A": 2.93, "Voronoi_volume_A3": 12.5, "Bader_charge_e": -1.08}, "top_over_its_two_ends_eV": {"r²SCAN": [0.11, 0.11]}, "top_over_the_lowest_form_eV": {"r²SCAN": 0.11}}], "lowest_route_in_any_direction": {"hops_in_a_repeat": 4, "repeat_A": 3.17, "highest_hop": 1, "migration_barrier_eV": {"r²SCAN": 0.11, "PBEsol": 0.08, "RPBE": 0.09}}}], "at_the_boundary": [{"defect": "Cl on a site", "searched": {"PET-MAD": {"starts": 34, "forms": 18}, "r²SCAN": {"forms": 2}}, "forms": [{"form": "A", "Cl": {"height_A": 0.09, "neighbours_A": {"W": [2.38, 2.39, 2.4, 2.53, 2.54]}, "next_atom_beyond_those_A": 3.3, "Voronoi_volume_A3": 17.2, "from_the_nearest_W_site_A": 1.33, "Bader_charge_e": -0.84}, "over_the_lowest_form_eV": {"r²SCAN": 0.0}}], "lowest_form_over_the_lowest_state_of_Cl_here_eV": {"r²SCAN": 0.53, "PBEsol": 0.54, "RPBE": 0.44}}, {"defect": "Cl in place of W, with one W vacancy", "not_calculated": "The learned potential put this defect's forms, and any routes that it found, over 1 eV above another's."}, {"defect": "Cl as an interstitial, or on a site beside an interstitial W atom", "searched": {"PET-MAD": {"starts": 251, "forms": 93, "paths": 630}, "r²SCAN": {"forms": 11, "paths": 8, "further_tops_looked_at": 51}}, "forms": [{"form": "A", "Cl": {"height_A": 0.08, "neighbours_A": {"W": [2.34, 2.44, 2.49, 2.5, 2.53, 2.55]}, "next_atom_beyond_those_A": 3.01, "Voronoi_volume_A3": 15.2, "from_the_nearest_W_site_A": 1.51, "Bader_charge_e": -0.93}, "host_atoms_well_off_their_sites": 1, "over_the_lowest_form_eV": {"r²SCAN": 0.0}}, {"form": "B", "Cl": {"height_A": 0.07, "neighbours_A": {"W": [2.34, 2.44, 2.5, 2.5, 2.54, 2.54]}, "next_atom_beyond_those_A": 3.0, "Voronoi_volume_A3": 15.2, "from_the_nearest_W_site_A": 1.5, "Bader_charge_e": -0.93}, "host_atoms_well_off_their_sites": 1, "over_the_lowest_form_eV": {"r²SCAN": 0.02}}, {"form": "C", "Cl": {"height_A": 1.15, "neighbours_A": {"W": [2.26, 2.3, 2.32, 2.32, 2.66]}, "next_atom_beyond_those_A": 3.11, "Voronoi_volume_A3": 15.1, "from_the_nearest_W_site_A": 1.66, "Bader_charge_e": -0.94}, "over_the_lowest_form_eV": {"r²SCAN": 0.74}}, {"form": "D", "Cl": {"height_A": 0.08, "neighbours_A": {"W": [2.37, 2.43, 2.43, 2.47, 2.47, 2.49]}, "next_atom_beyond_those_A": 3.55, "Voronoi_volume_A3": 16.0, "from_the_nearest_W_site_A": 1.42, "Bader_charge_e": -0.88}, "host_atoms_well_off_their_sites": 3, "over_the_lowest_form_eV": {"r²SCAN": 2.38}}, {"form": "E", "Cl": {"height_A": 0.69, "neighbours_A": {"W": [2.26, 2.3, 2.36, 2.38, 2.51, 2.61]}, "next_atom_beyond_those_A": 3.05, "Voronoi_volume_A3": 13.6, "from_the_nearest_W_site_A": 1.17, "Bader_charge_e": -1.01}, "W_atom_farthest_off_a_site": {"height_A": 1.2, "neighbours_A": {"Cl": [2.26], "W": [2.48, 2.53, 2.65, 2.67, 2.7, 2.75, 2.9]}, "next_atom_beyond_those_A": 3.18, "Voronoi_volume_A3": 14.9, "from_the_nearest_W_site_A": 1.25}, "Cl_to_that_A": 2.26, "host_atoms_well_off_their_sites": 2, "over_the_lowest_form_eV": {"r²SCAN": 3.33}}], "lowest_form_over_the_lowest_state_of_Cl_here_eV": {"r²SCAN": 0.0, "PBEsol": 0.0, "RPBE": 0.0}, "main_hops": [{"hop": 1, "between_forms": ["B", "C"], "atoms_that_move_A": [["Cl", 1.29], ["W", 1.11]], "Cl_at_the_top": {"height_A": 0.66, "neighbours_A": {"W": [2.24, 2.27, 2.3]}, "next_atom_beyond_those_A": 2.63, "Voronoi_volume_A3": 15.1, "Bader_charge_e": -0.96}, "top_over_its_two_ends_eV": {"r²SCAN": [1.22, 0.51]}, "top_over_the_lowest_form_eV": {"r²SCAN": 1.25}}, {"hop": 2, "between_forms": ["C", "C"], "atoms_that_move_A": [["Cl", 1.64]], "Cl_at_the_top": {"height_A": 1.12, "neighbours_A": {"W": [2.25, 2.27, 2.31, 2.55, 2.56]}, "next_atom_beyond_those_A": 3.05, "Voronoi_volume_A3": 15.3, "Bader_charge_e": -0.95}, "top_over_its_two_ends_eV": {"r²SCAN": [0.53, 0.53]}, "top_over_the_lowest_form_eV": {"r²SCAN": 1.27}}, {"hop": 3, "between_forms": ["E", "D"], "atoms_that_move_A": [["Cl", 2.71], ["W", 2.15], ["W", 1.44], ["W", 1.27], ["W", 1.08]], "Cl_at_the_top": {"height_A": 0.22, "neighbours_A": {"W": [2.2, 2.23, 2.24, 2.28]}, "next_atom_beyond_those_A": 2.6, "Voronoi_volume_A3": 13.2, "Bader_charge_e": -1.04}, "top_over_its_two_ends_eV": {"r²SCAN": [1.42, 2.37]}, "top_over_the_lowest_form_eV": {"r²SCAN": 4.75}}], "lowest_route_along_[1-10]": {"hops_in_a_repeat": 6, "repeat_A": {"[1-10]": 4.48, "[33-2]": 0.0}, "highest_hop": 2, "migration_barrier_eV": {"r²SCAN": 1.27, "PBEsol": 1.25, "RPBE": 1.18}}, "lowest_route_along_[33-2]": {"hops_in_a_repeat": 6, "repeat_A": {"[1-10]": 2.24, "[33-2]": 7.43}, "highest_hop": 3, "migration_barrier_eV": {"r²SCAN": 4.75, "PBEsol": 4.59, "RPBE": 4.44}}}], "result": {"in the perfect crystal": {"carried_in_r²SCAN_by": "Cl as an interstitial, or on a site beside an interstitial W atom", "activation_energy_eV": {"r²SCAN": 3.98, "PBEsol": 4.02, "RPBE": 3.87}}, "along [1-10]": {"carried_in_r²SCAN_by": "Cl as an interstitial, or on a site beside an interstitial W atom", "activation_energy_eV": {"r²SCAN": 1.27, "PBEsol": 1.25, "RPBE": 1.18}}, "along [33-2]": {"carried_in_r²SCAN_by": "Cl as an interstitial, or on a site beside an interstitial W atom", "activation_energy_eV": {"r²SCAN": 4.75, "PBEsol": 4.59, "RPBE": 4.44}}, "segregation_energy_eV_negative_if_bound": {"r²SCAN": -3.27, "PBEsol": -2.86, "RPBE": -2.79}, "easiest_top_over_the_lowest_state_in_the_perfect_crystal_eV": {"r²SCAN": -2.01, "PBEsol": -1.61, "RPBE": -1.61}, "easiest_direction_less_the_perfect_crystal_eV": {"r²SCAN": -2.71, "PBEsol": -2.78, "RPBE": -2.69}, "agreement": "The methods agree on the sign. In r²SCAN, PBEsol and RPBE the activation energy is lower along the boundary. They span 0.09 eV, or 3% of the largest.", "with_the_segregation_energy_counted": {"about": "That difference plus the segregation energy is the change in the activation energy of the flux of Cl, while it's dilute and in equilibrium with the perfect crystal. A strongly bound one soon fills its sites, and then gains less.", "easiest_direction_less_the_perfect_crystal_eV": {"r²SCAN": -5.98, "PBEsol": -5.64, "RPBE": -5.48}, "agreement": "The methods agree on the sign. In r²SCAN, PBEsol and RPBE that flux has a lower activation energy along the boundary. They span 0.50 eV, or 8% of the largest."}, "log10_rates": {"about": "The common logarithm of (kT/h) exp(−E/kT), per second, with that activation energy as E. The prefactor is assumed, and entropies and correlation are left out, so it may be off by a few powers of ten.", "at_100_C": {"easiest direction": {"r²SCAN": -4.3, "PBEsol": -4.0, "RPBE": -3.0, "spread": 1.3}, "perfect crystal": {"r²SCAN": -40.9, "PBEsol": -41.4, "RPBE": -39.4, "spread": 2.0}}, "at_400_C": {"easiest direction": {"r²SCAN": 3.6, "PBEsol": 3.8, "RPBE": 4.3, "spread": 0.7}, "perfect crystal": {"r²SCAN": -16.7, "PBEsol": -17.0, "RPBE": -15.8, "spread": 1.2}}}}, "structures": {"of": "Cl as an interstitial, or on a site beside an interstitial W atom, at the boundary, relaxed in r²SCAN", "cell_A": [[6.7224, 7.4319, 0.0], [-6.7224, 7.4319, 0.0], [0.0, 0.0, 27.399]], "boundary_at_z_A": 13.7, "symbols": "W W W W W W W W W W W W W W W W W W W W W W W W W W W W W W W W W W W W W W W W W W W W W W W W W W W W W W W W W W W W W W W W W W W W W W W W W W W W W W W W W W W W W W W W W W W W W W W W W W W W W W W W W W W W W W W W W W W W W W W W W W W W W W W W W W W W W W W W W W W W W W W W W W W W W W W W W W W W W W W W W W W W W W W W Cl", "lowest_form_A": [[3.36, 1.73, 0.2], [1.12, 6.44, 1.22], [1.12, 3.72, 1.44], [1.12, 3.67, 25.86], [1.12, 6.42, 26.01], [-1.12, 7.18, 27.31], [-1.12, 4.41, 27.35], [1.12, 9.16, 0.2], [-1.12, 13.87, 1.22], [-1.12, 11.15, 1.44], [-1.12, 11.1, 25.86], [-1.12, 13.86, 26.01], [-3.36, 14.61, 27.31], [-3.36, 11.84, 27.35], [5.6, 9.16, 0.2], [3.36, 13.87, 1.22], [3.36, 11.15, 1.44], [3.36, 11.1, 25.86], [3.36, 13.86, 26.01], [1.12, 14.61, 27.31], [1.12, 11.84, 27.35], [1.12, 1.1, 2.06], [-1.12, 5.73, 2.52], [3.36, 3.06, 2.87], [3.36, 0.38, 3.45], [1.12, 5.06, 3.92], [1.12, 2.4, 4.36], [-1.12, 7.11, 4.87], [-1.13, 4.41, 5.33], [3.36, 1.73, 5.8], [1.11, 6.45, 6.27], [1.11, 3.74, 6.76], [1.11, 1.05, 7.23], [-1.13, 5.76, 7.72], [3.36, 3.08, 8.19], [3.36, 0.38, 8.64], [1.12, 5.08, 9.14], [1.12, 2.43, 9.61], [-1.13, 7.1, 10.07], [-1.14, 4.41, 10.65], [3.36, 1.76, 11.0], [1.16, 6.42, 11.39], [1.17, 3.72, 12.08], [1.12, 1.01, 12.29], [3.35, 0.37, 13.62], [3.41, 3.07, 13.66], [-1.99, 5.55, 13.62], [1.12, 1.02, 14.94], [1.18, 3.71, 15.18], [1.17, 6.39, 15.84], [3.37, 1.73, 16.25], [-1.12, 4.39, 16.62], [-1.12, 7.06, 17.18], [1.13, 2.39, 17.65], [1.13, 5.05, 18.11], [3.37, 0.34, 18.61], [3.37, 3.04, 19.06], [-1.12, 5.72, 19.54], [1.12, 1.0, 20.01], [1.12, 3.7, 20.5], [1.13, 6.4, 20.97], [3.37, 1.69, 21.45], [-1.12, 4.36, 21.93], [-1.12, 7.06, 22.38], [1.12, 2.35, 22.88], [1.12, 5.0, 23.35], [3.36, 0.34, 23.78], [3.36, 3.01, 24.43], [-1.12, 5.68, 24.74], [1.12, 1.07, 25.15], [-1.12, 8.53, 2.06], [-3.36, 13.16, 2.52], [1.12, 10.49, 2.87], [1.12, 7.82, 3.45], [-1.12, 12.49, 3.92], [-1.12, 9.83, 4.37], [-3.37, 14.54, 4.87], [-3.37, 11.84, 5.32], [1.12, 9.16, 5.8], [-1.13, 13.88, 6.27], [-1.13, 11.18, 6.76], [-1.13, 8.48, 7.24], [-3.37, 13.19, 7.71], [1.11, 10.51, 8.19], [1.11, 7.81, 8.64], [-1.12, 12.52, 9.15], [-1.12, 9.87, 9.61], [-3.37, 14.54, 10.05], [-3.35, 11.86, 10.68], [1.12, 9.2, 11.01], [-1.13, 13.81, 11.43], [-1.12, 11.22, 12.16], [-1.12, 8.48, 12.3], [1.18, 7.78, 13.62], [1.12, 10.46, 13.65], [-3.18, 13.16, 13.97], [-1.11, 8.45, 14.95], [-1.09, 11.15, 15.16], [-1.1, 13.78, 15.79], [1.13, 9.16, 16.25], [-3.34, 11.82, 16.6], [-3.35, 14.5, 17.18], [-1.11, 9.82, 17.66], [-1.11, 12.48, 18.1], [1.13, 7.76, 18.61], [1.12, 10.47, 19.06], [-3.35, 13.15, 19.54], [-1.12, 8.43, 20.01], [-1.12, 11.14, 20.5], [-1.12, 13.83, 20.97], [1.12, 9.12, 21.45], [-3.36, 11.79, 21.93], [-3.36, 14.49, 22.38], [-1.12, 9.78, 22.88], [-1.12, 12.44, 23.35], [1.12, 7.77, 23.78], [1.12, 10.44, 24.43], [-3.36, 13.12, 24.74], [-1.12, 8.5, 25.15], [3.36, 8.53, 2.06], [1.12, 13.16, 2.52], [5.6, 10.49, 2.86], [5.6, 7.82, 3.45], [3.36, 12.49, 3.92], [3.36, 9.83, 4.36], [1.12, 14.54, 4.87], [1.12, 11.84, 5.33], [5.6, 9.16, 5.8], [3.36, 13.88, 6.27], [3.36, 11.18, 6.76], [3.35, 8.48, 7.24], [1.11, 13.19, 7.71], [5.59, 10.52, 8.2], [5.6, 7.81, 8.64], [3.34, 12.52, 9.15], [3.35, 9.85, 9.61], [1.12, 14.54, 10.05], [1.1, 11.87, 10.69], [5.6, 9.18, 11.02], [3.31, 13.84, 11.43], [3.33, 11.18, 12.09], [3.37, 8.44, 12.3], [5.63, 7.68, 13.61], [5.57, 10.31, 13.63], [1.19, 13.13, 13.9], [3.38, 8.45, 14.94], [3.36, 11.15, 15.18], [3.34, 13.82, 15.82], [5.61, 9.15, 16.24], [1.12, 11.82, 16.6], [1.13, 14.51, 17.18], [3.36, 9.81, 17.65], [3.36, 12.48, 18.1], [5.62, 7.77, 18.61], [5.61, 10.47, 19.05], [1.13, 13.15, 19.54], [3.37, 8.43, 20.01], [3.37, 11.13, 20.5], [3.36, 13.83, 20.98], [5.6, 9.12, 21.45], [1.12, 11.79, 21.93], [1.12, 14.49, 22.38], [3.36, 9.78, 22.88], [3.36, 12.44, 23.35], [5.6, 7.77, 23.78], [5.6, 10.44, 24.43], [1.12, 13.12, 24.74], [3.36, 8.5, 25.15], [0.35, 5.49, 13.62]], "top_of_the_easiest_route_A": [[3.36, 1.73, 0.2], [1.12, 6.44, 1.22], [1.12, 3.72, 1.44], [1.12, 3.67, 25.86], [1.12, 6.42, 26.01], [-1.12, 7.18, 27.31], [-1.12, 4.41, 27.35], [1.12, 9.16, 0.2], [-1.12, 13.87, 1.22], [-1.12, 11.15, 1.44], [-1.12, 11.1, 25.86], [-1.12, 13.86, 26.01], [-3.36, 14.61, 27.31], [-3.36, 11.84, 27.35], [5.6, 9.16, 0.2], [3.36, 13.87, 1.22], [3.36, 11.15, 1.44], [3.36, 11.1, 25.86], [3.36, 13.86, 26.01], [1.12, 14.61, 27.31], [1.12, 11.84, 27.35], [1.12, 1.1, 2.06], [-1.12, 5.73, 2.51], [3.36, 3.06, 2.86], [3.36, 0.38, 3.44], [1.12, 5.06, 3.91], [1.12, 2.4, 4.35], [-1.12, 7.12, 4.85], [-1.12, 4.41, 5.3], [3.36, 1.73, 5.79], [1.12, 6.45, 6.26], [1.13, 3.74, 6.74], [1.12, 1.04, 7.23], [-1.12, 5.78, 7.65], [3.37, 3.08, 8.19], [3.36, 0.39, 8.62], [1.15, 5.1, 9.1], [1.13, 2.43, 9.6], [-1.12, 7.14, 10.02], [3.37, 1.75, 11.02], [1.18, 6.4, 11.39], [1.16, 3.73, 12.08], [1.09, 1.03, 12.31], [3.33, 0.28, 13.6], [3.35, 3.03, 13.66], [-1.12, 5.91, 14.53], [1.12, 0.98, 14.96], [1.15, 3.7, 15.2], [1.13, 6.37, 15.82], [3.36, 1.72, 16.26], [-1.12, 4.38, 16.69], [-1.12, 7.11, 17.26], [1.12, 2.38, 17.67], [1.12, 5.05, 18.13], [3.36, 0.34, 18.62], [3.36, 3.04, 19.07], [-1.12, 5.72, 19.56], [1.12, 1.0, 20.03], [1.12, 3.7, 20.51], [1.12, 6.4, 20.99], [3.36, 1.69, 21.46], [-1.12, 4.36, 21.95], [-1.12, 7.06, 22.39], [1.12, 2.35, 22.89], [1.12, 5.0, 23.36], [3.36, 0.34, 23.79], [3.36, 3.01, 24.44], [-1.12, 5.68, 24.75], [1.12, 1.07, 25.16], [-1.12, 8.54, 2.06], [-3.36, 13.16, 2.51], [1.12, 10.49, 2.86], [1.12, 7.82, 3.44], [-1.12, 12.49, 3.91], [-1.12, 9.83, 4.36], [-3.36, 14.54, 4.86], [-3.36, 11.84, 5.32], [1.12, 9.16, 5.79], [-1.12, 13.88, 6.26], [-1.12, 11.18, 6.76], [-1.12, 8.48, 7.22], [-3.35, 13.19, 7.71], [1.11, 10.51, 8.19], [1.12, 7.82, 8.62], [-1.12, 12.53, 9.15], [-1.12, 9.87, 9.62], [-3.36, 14.54, 10.06], [-3.35, 11.84, 10.7], [1.12, 9.18, 11.02], [-1.12, 13.79, 11.43], [-1.12, 11.18, 12.17], [-1.12, 8.4, 12.31], [1.16, 7.71, 13.6], [1.14, 10.46, 13.66], [-3.43, 13.12, 13.91], [-1.12, 8.51, 14.95], [-1.12, 11.19, 15.15], [-1.12, 13.77, 15.82], [1.12, 9.15, 16.26], [-3.36, 11.82, 16.61], [-3.36, 14.5, 17.2], [-1.12, 9.83, 17.66], [-1.12, 12.48, 18.11], [1.12, 7.77, 18.62], [1.12, 10.47, 19.07], [-3.36, 13.15, 19.55], [-1.12, 8.44, 20.04], [-1.12, 11.14, 20.51], [-1.12, 13.83, 20.98], [1.12, 9.12, 21.46], [-3.36, 11.79, 21.94], [-3.36, 14.5, 22.39], [-1.12, 9.79, 22.9], [-1.12, 12.44, 23.36], [1.12, 7.77, 23.79], [1.12, 10.44, 24.44], [-3.36, 13.12, 24.75], [-1.12, 8.5, 25.16], [3.36, 8.53, 2.06], [1.12, 13.16, 2.51], [5.6, 10.49, 2.86], [5.6, 7.82, 3.44], [3.36, 12.49, 3.91], [3.36, 9.83, 4.35], [1.12, 14.54, 4.86], [1.12, 11.84, 5.32], [5.6, 9.15, 5.78], [3.36, 13.88, 6.26], [3.35, 11.17, 6.74], [3.36, 8.47, 7.23], [1.11, 13.19, 7.71], [5.6, 10.49, 8.12], [5.6, 7.81, 8.64], [3.33, 12.53, 9.1], [3.36, 9.86, 9.6], [1.12, 14.54, 10.06], [1.11, 11.84, 10.7], [5.6, 9.17, 10.99], [3.3, 13.83, 11.39], [3.33, 11.16, 12.08], [3.39, 8.46, 12.31], [5.6, 7.63, 13.62], [5.6, 10.3, 13.87], [1.2, 13.12, 13.89], [3.36, 8.41, 14.95], [3.34, 11.13, 15.2], [3.35, 13.8, 15.82], [5.6, 9.12, 16.28], [1.12, 11.82, 16.61], [1.12, 14.5, 17.2], [3.36, 9.81, 17.67], [3.36, 12.48, 18.13], [5.6, 7.76, 18.63], [5.6, 10.46, 19.09], [1.12, 13.15, 19.55], [3.36, 8.43, 20.03], [3.36, 11.13, 20.51], [3.36, 13.83, 20.99], [5.6, 9.12, 21.47], [1.12, 11.79, 21.94], [1.12, 14.5, 22.39], [3.36, 9.79, 22.89], [3.36, 12.44, 23.36], [5.6, 7.77, 23.79], [5.6, 10.44, 24.44], [1.12, 13.12, 24.75], [3.36, 8.5, 25.16], [-1.12, 4.45, 10.33], [-1.12, 4.78, 12.58]]}, "notes_on_the_results": {"doubts": ["For Cl as an interstitial, or on a site beside an interstitial W atom, at the boundary: its highest hop along [33-2] moves 5 atoms at once, by 8.7 Å in all, in a cell only 10.0 Å wide, so its barrier may depend on that width."]}, "run_times": ["search for forms and paths on the learned potential PET-MAD, 23 runs (127 to 169 atoms): 2 to 3,999 s each on 8 vCPUs (AMD EPYC, AMD EPYC 9755, Intel Xeon).", "search for forms and paths on the learned potential PET-MAD, 2 runs (167 to 169 atoms): 9,350 to 13,268 s each on 16 vCPUs (AMD EPYC 9755).", "force constants on the learned potential PET-MAD, from which DFT's optimiser starts, 10 runs (168 to 169 atoms): 54 to 294 s each on 8 vCPUs (AMD EPYC 9755).", "r²SCAN relaxations of forms, paths and saddles in the DFT code, 16 runs (168 to 169 atoms): 23 to 312 s each on one H100.", "r²SCAN single point, with a search for lower electronic states, in the DFT code, 11 runs (127 to 169 atoms): 34 to 50 s each on one H100.", "PBEsol stresses of the perfect crystal, for its lattice, in the DFT code (1 atoms): 4 s on 16 vCPUs (AMD EPYC).", "PBEsol single point, with a search for lower electronic states, in the DFT code, 8 runs (128 to 169 atoms): 17 to 32 s each on one H100.", "RPBE stresses of the perfect crystal, for its lattice, in the DFT code (1 atoms): 5 s on 16 vCPUs (AMD EPYC).", "RPBE single point, with a search for lower electronic states, in the DFT code, 8 runs (129 to 169 atoms): 19 to 30 s each on one H100.", "r²SCAN relaxations of forms, paths and saddles in the DFT code, 6 runs (127 to 129 atoms): 148 to 515 s each on 8 vCPUs (AMD EPYC).", "r²SCAN single point, with a search for lower electronic states, in the DFT code, 3 runs (127 to 128 atoms): 29 to 37 s each on one H200.", "RPBE single point, with a search for lower electronic states, in the DFT code, 4 runs (127 to 129 atoms): 17 to 20 s each on one H200.", "PBEsol single point, with a search for lower electronic states, in the DFT code, 4 runs (127 to 129 atoms): 14 to 19 s each on one H200.", "r²SCAN single point, with a search for lower electronic states, in the DFT code, 3 runs (128 to 129 atoms): 262 to 269 s each on 16 vCPUs (AMD EPYC).", "PBEsol single point, with a search for lower electronic states, in the DFT code (128 atoms): 101 s on 16 vCPUs (AMD EPYC).", "RPBE single point, with a search for lower electronic states, in the DFT code (128 atoms): 89 s on 16 vCPUs (AMD EPYC)."]}